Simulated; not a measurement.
{"formula": "CuSbS2", "space_group": "Pnma", "property": "the electronic and static permittivities, Born charges and optical vibrations at Γ", "method": {"name": "the dielectric response, starting from the crystal as relaxed in PBEsol", "program": "our DFT code", "run_in": "PBEsol", "as_run": ["Our DFT code calculated the response to a field and the vibrations at Γ by perturbation theory in PBEsol, for the relaxed crystal. The k-mesh may be coarse for the vibrations. It wasn't refined further, since a small error in their forces would change the static permittivity by under 4%."], "by_quantity": ["birefringence: PBEsol, of the electrons alone, at long wavelengths; in size", "refractive index: PBEsol, of the electrons alone, at long wavelengths"], "in_general": "Perturbation theory gives the electronic permittivity and, except in most magnets, the Born charges. Where it can't take the ground state's functional, another stands in. Harmonic vibrations give the ions' part. Against measurements, r²SCAN's electronic permittivity was typically 5% off (HSE06's 2%), at worst 31% high or 66% low, and the top frequency 3%. Across 120 crystals, r²SCAN's static permittivity was typically 4% off below 20, and 21% above. Our DFT code gives the electrons' response and force constants. A repeat uses VASP. Our own scripts take slopes where runs give only forces or Berry phases, impose symmetry and sum rules, find the modes, and apply Gonze and Lee's formulas.", "caveats": ["In our tests r²SCAN's ε∞ was 7% above measurement in GaAs, but 29% in Cu₂O, whose band edge has d states."]}, "caution": "Some of these results are doubtful; see the notes after them.", "structure": {"cell": {"a": 6.011, "b": 3.763, "c": 14.143}, "sites": [["Cu", "4c", 0.2471, 0.25, 0.1717], ["Sb", "4c", 0.2777, 0.25, 0.9408], ["S", "4c", 0.1221, 0.25, 0.3223], ["S", "4c", 0.375, 0.25, 0.5962]], "relaxed_in": "PBEsol", "starting_structure": "a measured one from the Crystallography Open Database"}, "values": {"electronic_permittivity": 15.47, "static_permittivity": 29.6, "refractive_index": 3.933, "birefringence": 0.202, "lowest_optical_vibration_at_Γ_in_cm⁻¹": 31, "highest_vibration_at_Γ_without_the_longitudinal_shift_in_cm⁻¹": 343, "highest_vibration_at_Γ_with_the_longitudinal_shift_in_cm⁻¹": 343}, "notes_on_the_results": {"notes": ["Our DFT code calculated the response to a field and the vibrations at Γ by perturbation theory in PBEsol, for the relaxed crystal. The k-mesh may be coarse for the vibrations. It wasn't refined further, since a small error in their forces would change the static permittivity by under 4%.", "Electronic permittivity ε∞, with the ions held: 14.79 along a, 16.39 along b and 15.23 along c, with a mean of 15.47. Well below the gap and above the vibrations, the mean gives a refractive index of 3.933, and the birefringence is 0.202. In PBEsol, whose gaps are usually too narrow, the least direct gap is only 0.92 eV, so the index and the figures that follow from it may be too large. In our tests r²SCAN's ε∞ was 7% above measurement in GaAs, but 29% in Cu₂O, whose band edge has d states.", "Born charges in e, as means over directions: Cu +0.59 (principal values +0.44, +0.57 and +0.77), Sb +3.82 (principal values +1.95, +4.11 and +5.39), S1 −2.00 (principal values −3.69, −1.59 and −0.71), S2 −2.41 (principal values −2.87, −2.47 and −1.89).", "Static permittivity, with the ions free and the cell held: 18.3 along a, 50.4 along b and 20.0 along c, with a mean of 29.6. Of the 14.1 that the ions add to the mean, 7.70 comes from the vibration at 60 cm⁻¹ (kinetic energy 46% Cu, 41% Sb and 13% S), 3.64 from that at 202 cm⁻¹ (76% S and 16% Cu) and 1.35 from that at 180 cm⁻¹ (78% S and 22% Sb). The polar vibrations' mean frequency, weighted by what each adds and taken over inverse squares, is 78 cm⁻¹.", "Optical vibrations at Γ, without the longitudinal shift, run from 31 to 343 cm⁻¹, and number 45. The lowest one's kinetic energy is 81% Sb and 14% S, and the highest one's 88% S. With the field that a long polar wave brings, the highest frequency in any direction is 343 cm⁻¹."], "on_the_method": {"caveats": ["In PBEsol, whose gaps are usually too narrow, the least direct gap is only 0.92 eV, so the index and the figures that follow from it may be too large."]}}, "run_times": {"this_calculation": ["Our DFT code, PBEsol DFPT Γ-point phonons, permittivity and Born charges with their ground state (16 atoms, 80 k-points, 448-point k-mesh for the field's response in a reduced basis): 4.0 min on 16 vCPUs (AMD EPYC)."]}}